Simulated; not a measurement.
{"formula": "KPaPuS4", "space_group": "Imma", "property": "magnetic ground state among collinear orders", "method": {"name": "r²SCAN+rVV10", "program": "dft", "known_error": "On compounds of Ce, Yb and the actinides in our tests, it told rightly whether a magnet has a net moment or is an antiferromagnet in 29 of 41, and gave moments to 30 of 43 that have no magnetic order."}, "notes": ["The moments are spins alone, and a site's is that within a sphere whose radius is about 0.4 of its atom's shortest bond.", "A label such as S1 counts that element's sites, in the structure's order.", "The values with spin–orbit coupling rest on a further run, with no atom moved and the spins started along c. All the others leave it out. A small change in an actinide's spin doesn't show that the coupling matters little.", "Few compounds of Pa have been made, so a missing competing phase is likelier than usual.", "A partly filled 5f shell has several states in r²SCAN, and a calculation can end in one that is up to 0.1 eV per atom above the lowest, with another gap and another ranking of the magnetic orders.", "The moments on protactinium and plutonium are the spins alone, without the orbital moment, which opposes the spin and is usually as large or larger. The real moments on protactinium and plutonium, and their order, may be quite different, or they may vanish. With five 5f electrons plutonium's real moment is about 1 μB at most, and with six it is zero, so a larger spin here doesn't mean a larger real moment.", "r²SCAN puts the filled 5f levels of protactinium and plutonium too high and the empty ones too low, so the real gap may be much wider than r²SCAN's."], "caution": "Some of these results are doubtful; see the notes after them.", "values": {"magnetic_order": "ferromagnetic", "kind_of_order_is_decided_in_this_method": false, "net_moment_μB_per_formula_unit": 6.0, "magnetisation_T": 0.33, "site_moments_μB": {"Pa": 0.93, "Pu": 4.76, "S1": -0.05, "S2": -0.06}, "with_spin_orbit": {"sizes_of_spin_moments_μB": {"Pa": 0.85, "Pu": 4.58}, "net_spin_moment_μB_per_formula_unit": 5.78}, "without_it_on_the_same_k_points": {"sizes_of_spin_moments_μB": {"Pa": 0.92, "Pu": 4.76}, "net_spin_moment_μB_per_formula_unit": 6.0}, "list_of_orders": [{"order": "parallel spins", "energy_meV_per_magnetic_atom": 0}, {"order": "spins opposed in half of the Pa–Pa pairs at 4.21 Å, 1/4 of the Pa–Pu pairs at 4.22 Å and none of the Pu–Pu pairs at 4.26 Å", "energy_meV_per_magnetic_atom": 3.8}, {"order": "spins opposed in none of the Pa–Pa pairs at 4.21 Å, 1/4 of the Pa–Pu pairs at 4.22 Å and half of the Pu–Pu pairs at 4.26 Å", "energy_meV_per_magnetic_atom": 5.7}]}, "structure": {"cell": {"a": 8.415, "b": 8.519, "c": 11.899}, "sites": [["K", "4e", 0, 0.25, 0.6239], ["Pa", "4c", 0.25, 0.25, 0.25], ["Pu", "4a", 0, 0, 0], ["S", "8h", 0, 0.0407, 0.2362], ["S", "8i", 0.2147, 0.25, 0.0224]], "relaxed_in": "r²SCAN+rVV10", "starting_structure": "a calculated one from the Alexandria database"}, "ground_state": {"method": "r²SCAN+rVV10", "program": "dft", "energy_above_hull_meV_per_atom": 106}, "notes_on_the_results": {"notes": ["By their coarse meshes of k-points, the list's energies can be several meV off.", "The magnetic order is undecided, since the lowest states are too close to rank with confidence. One of them has opposed spins and no net moment, and the values are for another.", "This is the lowest state found from 12 collinear starts. The list's distances and energies, per Pa or Pu atom, are from rougher runs with fewer k-points, on the structure relaxed from parallel spins. With the full k-points, and relaxed only where that promised a gain, the best other state lies 3.8 meV per Pa or Pu atom higher. The list leaves out further states, from +6.4 up."]}}